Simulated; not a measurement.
{"formula": "Ca2SiS4", "space_group": "Pnma", "property": "point defect", "of": {"defect": "interstitial H"}, "method": {"name": "r²SCAN supercell at one k-point, searched from several starting structures in PBEsol, corrected for its size, and set against HSE06's band edges", "program": "VASP 6.6.1, with our DFT code for the band edges and the permittivity, and pydefect 0.10.1 for the correction", "known_error": "Hydrogen's levels were 0.07 eV from measured ones on average in eight semiconductors, though in wide gaps it came out deep where a shallow state is also seen; formation energies were 0.5 eV off for Schottky and Frenkel pairs, nearly all in halides, and a like calculation of neutral oxygen vacancies was 0.8 eV off."}, "notes": ["Charges from +1 to −1 were calculated, in a supercell of 56 atoms whose images lie 10.3 Å apart. There, at one mean-value k-point, away from Γ, VASP relaxed eleven defect structures with PBEsol, and then, with r²SCAN, the best at each charge that the defect held. A relaxation stops, often at its first step in the second functional, once it is predicted to gain under 4 meV more in the first or 8 meV in the second, and that gain is counted. One that runs out of steps may have up to 50 meV left. The size correction (after Kumagai and Oba) uses a static permittivity of 7.5 to 8.0 by axis.", "Only its likeliest places were calculated, so a lower one may have been missed. Only the nearest neighbours are listed, so longer bonds may be left out. HSE06 often makes so wide a gap too narrow, by a few tenths of an eV or, in the widest, by over 2 eV, so levels may lie further from one edge or both than is given, and one just inside the true gap may be missed. The edges' error also passes into the formation energies of charged states, and of those with a shallow or localised carrier.", "The remaining notes are on the crystal's structure and ground state.", "The gap in r²SCAN is typically 20 to 30% too narrow, by our tests."], "caution": "The crystal's structure or ground state is in some doubt; see the notes after the results.", "values": {"host_band_gap_eV": 4.25, "stable_charges": [1, -1], "transition_levels": [{"charges": "+1/-1", "above_valence_band_eV": 2.32, "below_conduction_band_eV": 1.93}], "formation_energy_with_fermi_level_at_valence_band_top_eV": {"+1": -0.34, "0": 2.76, "-1": 4.29}, "formation_energy_with_fermi_level_in_mid_gap_eV": 1.78, "growth_for_these_energies": {"favours_the_defect": "most", "chemical_potentials_from_elements_at_0_K_eV": {"H": -0.71}, "in_equilibrium_with": ["H₂ gas at 1000 K and 1 bar"]}}, "structure": {"cell": {"a": 13.585, "b": 8.19, "c": 6.218}, "sites": [["Ca", "4a", 0, 0, 0], ["Ca", "4c", 0.227, 0.25, 0.4828], ["Si", "4c", 0.4067, 0.25, 0.9055], ["S", "4c", 0.0532, 0.25, 0.7223], ["S", "4c", 0.4074, 0.25, 0.2455], ["S", "8d", 0.167, 0.5438, 0.2688]], "relaxed_in": "r²SCAN", "starting_structure": "a calculated one from the Materials Project"}, "ground_state": {"method": "r²SCAN", "program": "our DFT code", "energy_above_hull_meV_per_atom": 0, "magnetic_order": "none"}, "notes_on_the_results": {"notes": ["Aligned by the mean electrostatic potential, HSE06's valence-band top lies 0.44 eV below r²SCAN's, and its conduction-band bottom 0.26 eV above r²SCAN's, whose gap is 3.55 eV with the supercell's settings. Unless it is said below, a deep level stays put while those edges move, so its depth changes by that edge's shift.", "The level (+1/−1) takes more than one electron at once (negative U), and there the charge 0 lies 0.79 eV higher.", "At a charge of +1, it has 1 S at 1.37 Å. At a charge of −1, it has 3 Ca at 2.26 Å.", "H₂ is taken as no richer than at 1000 K and 1 bar, and all else is at 0 K. Steam and hydrogen's other gaseous compounds are counted only as solids at 0 K, so in a crystal that hydrogen reduces easily the true formation energy is higher. With the Fermi level less than 0.34 eV above the valence-band top its energy is below zero, so it would form until it had pushed the Fermi level back.", "The remaining notes are on the crystal's structure and ground state.", "Learned potentials relaxed some other structures of this formula and put them higher, and DFT didn't calculate them, so one may still be lower."]}, "run_times": {"this_property": ["Our DFT code, r²SCAN single point (28 atoms, 18 k-points): 15 s on 4 vCPUs (Intel Xeon 6975P-C).", "Our DFT code, HSE06 single point with band energies (28 atoms, 8 k-points, bands at 1 k-point): 2.2 min on 16 vCPUs (AMD EPYC).", "Our DFT code, r²SCAN single point with band energies (28 atoms, 32 k-points, bands at 4 k-points): 11 s on 16 vCPUs (AMD EPYC).", "Our DFT code, r²SCAN DFPT Γ-point phonons, permittivity and Born charges with their ground state (28 atoms, 18 k-points, further k-points of its own for the field's response): 91 s on 16 vCPUs (AMD EPYC).", "pydefect, finite-size charge corrections, 11 runs: 2 s each on 4 vCPUs (AMD EPYC), summing to 22 s.", "Its runs, timed or not, include those on the perfect crystal, and any on an element, but not those behind its hull of competing phases."]}}